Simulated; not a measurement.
{"formula": "PdSe2S4Br2", "space_group": "P-1", "property": "electric field gradients and quadrupole couplings", "method": {"name": "r²SCAN+rVV10", "program": "dft", "known_error": "In our tests on 74 crystals, 83 quadrupole couplings of various elements lay typically 10% from the measured ones, and within 25% four times in five, though small ones can be far off."}, "notes": ["The gradients are for atoms at rest. Vzz is the tensor's principal value of largest size. A coupling is the size of eQVzz/h, for the isotope's tabulated quadrupole moment Q (Stone, IAEA, INDC(NDS)-0833, 2021). A site's number counts its element's sites in the structure's order.", "The remaining notes are on the crystal's structure and ground state.", "In our tests on compounds of Rh, Ir, Pd, Pt or Au with oxygen or a halogen, the gap in r²SCAN+rVV10 was typically 30 to 50% narrower than HSE06's, which may itself be too wide."], "values": {"sites": {"Pd": {"Vzz_1e21_V_per_m2": null}, "Se": {"Vzz_1e21_V_per_m2": -41.4, "asymmetry": 0.26}, "S1": {"Vzz_1e21_V_per_m2": -27.7, "asymmetry": 0.43, "isotope": "33S", "quadrupole_coupling_size_MHz": 46.5, "highest_NQR_line_MHz": 24.0}, "S2": {"Vzz_1e21_V_per_m2": -28.1, "asymmetry": 0.41, "isotope": "33S", "quadrupole_coupling_size_MHz": 47.2, "highest_NQR_line_MHz": 24.3}, "Br": {"Vzz_1e21_V_per_m2": 38.9, "asymmetry": 0.09, "Vzz_axis": "towards a neighbouring Pd", "isotope": "79Br", "quadrupole_coupling_size_MHz": 291, "highest_NQR_line_MHz": 145}}}, "structure": {"cell": {"a": 4.314, "b": 7.426, "c": 7.939, "alpha": 64.62, "beta": 83.17, "gamma": 84.92}, "sites": [["Pd", "1a", 0, 0, 0], ["Se", "2i", 0.1887, 0.7357, 0.2769], ["S", "2i", 0.0403, 0.5208, 0.7395], ["S", "2i", 0.1242, 0.2409, 0.4818], ["Br", "2i", 0.3934, 0.8517, 0.8413]], "relaxed_in": "r²SCAN+rVV10", "starting_structure": "a calculated one from the Open Quantum Materials Database"}, "ground_state": {"method": "r²SCAN+rVV10", "program": "dft", "energy_above_hull_meV_per_atom": 35, "magnetic_order": "none"}, "notes_on_the_results": {"notes": ["In 10²¹ V/m², Vzz comes out as −13.1 (asymmetry 0.19) at Pd. That isn't given as a value, since it's what is left of large parts that cancel, on which our codes have disagreed.", "By Löwdin's projections, Br's p orbital along the axis of Vzz holds 1.58 electrons, and the two across it 1.91 each on average. These counts move charge from anions to cations, so they compare only between sites with like neighbours, and to about 0.03 electron. In our tests such counts followed large changes of a gradient, but not always those of about 10%."]}, "run_times": {"this_property": ["r²SCAN+rVV10 single point with electric field gradients (9 atoms, 180 k-points): 18 s on 16 vCPUs (Intel Xeon).", "r²SCAN+rVV10 single point (9 atoms, 180 k-points): 18 s on 16 vCPUs (Intel Xeon).", "Together these used 9.6 vCPU-minutes."]}}